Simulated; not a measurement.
{"formula": "AgGaS2", "space_group": "I-42d", "property": "point defect", "of": {"defect": "Ag vacancy"}, "method": {"name": "r²SCAN supercell at one k-point, searched from several starting structures in PBEsol, corrected for its size, and set against HSE06's band edges, with the energies of the states that are stable or nearly so from a larger supercell of 96 atoms", "program": "VASP 6.6.1, with our DFT code for the band edges and the permittivity, and pydefect 0.10.1 for the correction", "known_error": "This sort of defect wasn't checked systematically, but donors' levels deeper than 0.1 eV were 0.4 eV from measured ones on average, and anion vacancies' 0.6 eV; formation energies were 0.5 eV off for Schottky and Frenkel pairs, nearly all in halides, and a like calculation of neutral oxygen vacancies was 0.8 eV off; those tests had no larger supercell."}, "notes": ["Charges from +1 to −1 were calculated, in a supercell of 48 atoms whose images lie 10.5 Å apart. There, at one mean-value k-point, away from Γ, VASP relaxed eight defect structures with PBEsol, and then, with r²SCAN, the best at each charge that the defect held. A relaxation stops, often at its first step in the second functional, once it is predicted to gain under 4 meV more in the first or 8 meV in the second, and that gain is counted. One that runs out of steps may have up to 50 meV left. The size correction (after Kumagai and Oba) uses a static permittivity of 9.0 to 9.1 by axis.", "Only the nearest neighbours are listed, so longer bonds may be left out.", "The remaining notes are on the crystal's structure and ground state.", "r²SCAN puts Cu's and Ag's filled d levels too high, so such a compound's gap is typically 0.6 to 1.1 eV too narrow, and can close."], "values": {"host_band_gap_eV": 2.25, "stable_charges": [0, -1], "transition_levels": [{"charges": "0/-1", "above_valence_band_eV": 0.11, "below_conduction_band_eV": 2.14, "kind": "shallow acceptor"}], "formation_energy_with_fermi_level_at_valence_band_top_eV": {"+1": 1.45, "0": 1.03, "-1": 1.14}, "formation_energy_with_fermi_level_in_mid_gap_eV": 0.01, "growth_for_these_energies": {"favours_the_defect": "most", "chemical_potentials_from_elements_at_0_K_eV": {"Ag": -0.5}, "in_equilibrium_with": ["elemental S", "solid Ga₂S₃ from the Materials Project"]}, "opposite_growth": {"chemical_potentials_from_elements_at_0_K_eV": {"Ag": 0.0}, "in_equilibrium_with": ["elemental Ag"], "adds_to_formation_energy_eV": 0.51}}, "structure": {"cell": {"a": 5.756, "c": 10.392}, "sites": [["Ag", "4a", 0, 0, 0], ["Ga", "4b", 0, 0, 0.5], ["S", "8d", 0.2893, 0.25, 0.125]], "relaxed_in": "r²SCAN", "starting_structure": "a calculated one from the Materials Project"}, "ground_state": {"method": "r²SCAN", "program": "our DFT code", "energy_above_hull_meV_per_atom": 0, "magnetic_order": "none"}, "notes_on_the_results": {"notes": ["Aligned by the mean electrostatic potential, HSE06's valence-band top lies 0.49 eV below r²SCAN's, and its conduction-band bottom 0.22 eV above r²SCAN's, whose gap is 1.54 eV with the supercell's settings. Unless it is said below, a deep level stays put while those edges move, so its depth changes by that edge's shift.", "With r²SCAN, VASP also relaxed the states that are stable or nearly so in a larger supercell, of 96 atoms whose images lie 13.2 Å apart, and corrected them likewise. That changed their energies by +0.15 eV at +1 and +0.01 eV at −1. The results include those changes, while the structures and any other state's energy are the first cell's. Counting from the valence-band top, the first cell alone gave (0/−1) shallow, about 0.11 eV from the valence-band top by a hydrogen-like model.", "The level (0/−1) is shallow: no deeper state of its hole was found by a search that began in PBEsol, and a hydrogen-like model with a calculated band mass of 0.66 free-electron masses binds it by roughly 0.11 eV. No positive state was found to be stable in the gap (though the crossing (+1/−1) lies only 0.15 eV inside the valence band).", "At a charge of −1, its 4 nearest S (at first 2.56 Å away) move about 0.15 Å inwards.", "At a charge of +1 it or the atoms near it can rearrange, but the best such structure that was found misses being stable by 0.42 eV where it comes nearest: one S atom nearby moves 1.2 Å, and then has 1 S at 2.12 Å, 1 Ga at 2.38 Å and 1 Ag at 2.54 Å, while one other S atom moves 0.7 Å.", "With the Fermi level less than 1.11 eV below the conduction-band bottom its energy is below zero, so it would form until it had pushed the Fermi level back.", "The remaining notes are on the crystal's structure and ground state.", "The crystal's relaxation began in space group Cc with 8 atoms in the primitive cell, and ended within 0.03 Å of the higher symmetry of space group I-42d."]}, "run_times": {"this_property": ["Our DFT code, r²SCAN single point, 2 runs (8 atoms): 5 s (60 k-points) and 11 s (245 k-points) on 4 vCPUs (AMD EPYC).", "Our DFT code, HSE06 single point with band energies (8 atoms, 60 k-points, bands at 5 k-points): 75 s on 16 vCPUs (AMD EPYC).", "Our DFT code, r²SCAN single point with band energies (8 atoms, 5×5×5 k-mesh, bands at 4 k-points): 12 s on 4 vCPUs (AMD EPYC).", "Our DFT code, r²SCAN DFPT Γ-point phonons, permittivity and Born charges with their ground state (8 atoms, 100 k-points, further k-points of its own for the field's response): 51 s on 16 vCPUs (AMD EPYC).", "pydefect, finite-size charge corrections, 12 runs: 2 to 3 s each on 4 vCPUs (AMD EPYC), summing to 30 s.", "Its runs, timed or not, include those on the perfect crystal, and any on an element, but not those behind its hull of competing phases."]}}